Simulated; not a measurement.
{"material": "amorphous SiO₂/largely crystalline HfO₂ with an oxide layer of 50% Ge and 50% Lu, at 10.9×10¹⁴ cations/cm²", "family": "thinner and thicker dipole layers between amorphous silica and largely crystalline hafnia", "design": {"dopant": "Ge", "codopant": "Lu", "share": 50, "cations": 12}, "added_cations_1e14_per_cm2": {"Ge": 5.44, "Lu": 5.44}, "method": "Learned potentials made this structure. NEP89 quenched the two films, and PET-MAD relaxed them, and then, with every mass set to 25 u, melted the middle of the stack at 5000 K, held it at 3200 K for 4.5 ps, cooled it to 1400 K in 9 ps and then to 100 K, and relaxed it. r²SCAN at 500 eV (PAW, Γ point, dipole correction) then relaxed it for up to 12 steps, towards 0.12 eV/Å. Atoms tagged 0 stayed where the potentials put them, and those tagged 2 moved as one body. The undoped stacks' and crystalline oxides' values were calculated beforehand in the DFT code, with the same PAW files. A threshold shift is the vacuum step of a blank, which is the same stack with a layer of HfO₂, less this stack's. The blank's layer has as many cations as this one. What HSE06 adds to the blank is taken from a blank with eight. No cell was tested for whether bonds still join the silica to the hafnia.", "check_against_measurements": "At this dose the method failed its check. With La, Al and Y, mean shifts from the blank were 0.37 V off, where predicting no shift gives 0.29, though the three came out in the measured order. From the stack with no layer, which wasn't the check's zero, they were 0.20 V off. The measured values were interpolated or scaled from other doses, and the other elements and quantities are unchecked at this one. No measured shift was compared for Ge. No measured shift was compared for Lu.", "limits": "There is no silicon channel, gate metal or fixed charge, and the layer was put at the interface by hand. The potentials have no explicit long-range electrostatics. PET-MAD's energies favour large dipoles more than r²SCAN's do, so it probably exaggerates differences between layers. The slab's free faces can set its gap. The melt's height is fixed by an assumed volume for each oxide, which the added thickness mostly repeats.", "note": "This is one small glass. Its step scatters from glass to glass by 0.6 to 1.2 V, depending on the layer, so only the mean of many is a prediction. A state's shares are as the DFT code divides it among the atoms, and another division would give other shares.", "zero_of_the_shifts": "The blank only adds HfO₂ to HfO₂, which should shift nothing, yet its vacuum step lies 0.41 ± 0.05 V from that of the stack with no layer, for an unknown cause. So the zero of these shifts is unsure by about that much, and those from the blank were mostly more negative than the measured ones. This layer's mean shift is negative from the blank and positive from the stack with no layer, so the calculation doesn't show which way it moves a threshold.", "threshold_shift_of_all_cells_V": {"mean": -0.181, "standard_error": 0.082, "cells": 127, "mean_from_the_stack_with_no_layer": 0.219}, "r2SCAN": {"vacuum_step_hafnia_less_silica_eV": -1.341, "slab_gap_eV": 3.913, "highest_filled_state_shares": {"Si": 0.0, "O": 0.95, "Hf": 0.05, "Ge": 0.0, "Lu": 0.0}, "lowest_empty_state_shares": {"Si": 0.03, "O": 0.63, "Hf": 0.08, "Ge": 0.16, "Lu": 0.11}, "threshold_shift_V": -0.242, "largest_force_left_eV_per_angstrom": 0.105, "dopants": {"Ge": {"effective_coordination_number": 3.95, "oxygen_bond_angstrom": 1.754, "share_of_its_oxygens_on_Si": 0.23, "share_of_its_oxygens_on_Hf": 0.45}, "Lu": {"effective_coordination_number": 4.84, "oxygen_bond_angstrom": 2.201, "share_of_its_oxygens_on_Si": 0.5, "share_of_its_oxygens_on_Hf": 0.42}}, "Si_O_Si_bridges": 40, "oxygens_on_one_Si": 16, "O_O_bonds": 0}, "structure_from_the_learned_potentials": {"cell_angstrom": [10.5, 10.5, 30.0], "elements": "Si Si O O O O O Si O O Si O O O Si O O O Si O O Si Si O O O O Si O O O O Si O Si O Si O Si O O O O O Si O Si Si Si O O Si Si O O O O O O Si O O O O O Si O Si Si O Si O O O O Hf O Hf Hf Hf O O O O O O Hf Hf Hf O O O Hf Hf Hf O O O O O Hf O O O O Hf Hf O O Hf O Hf O O O Hf Hf O O O Hf Hf O O Hf O Hf Hf O Hf O Hf O O O O O O O O O O O O O O O O O Ge O Lu O Ge O Ge Lu O Lu O O O Lu Ge O Ge O Ge O O O Lu Lu O O O O", "tags": "000111010100000011001001000110110001111011011111100000000101101100010110222122122112112112122112112122221111222212121212121111222122111111112222111111111111111111111111111111111", "positions_angstrom": [[7.484, 8.54, 6.095], [7.099, 0.85, 6.084], [1.597, 6.34, 5.753], [6.491, 1.284, 11.979], [5.286, 3.771, 11.801], [8.413, 10.067, 11.366], [4.735, 9.194, 8.762], [1.648, 8.014, 11.012], [6.748, 2.186, 5.217], [0.284, 0.689, 10.875], [2.865, 2.581, 6.22], [6.34, 3.605, 7.328], [8.898, 7.745, 6.142], [1.711, 3.65, 5.783], [1.023, 4.974, 6.394], [5.766, 0.5, 6.984], [3.666, 5.072, 13.845], [7.52, 7.307, 11.994], [5.43, 6.338, 5.859], [4.28, 2.982, 5.58], [9.864, 3.056, 11.3], [6.027, 9.98, 8.234], [9.657, 0.68, 7.914], [1.282, 4.796, 12.27], [5.428, 6.012, 7.474], [2.886, 7.628, 7.71], [1.308, 4.886, 7.996], [3.736, 5.033, 19.208], [1.716, 6.663, 10.091], [9.919, 5.189, 6.203], [6.691, 0.274, 9.486], [10.145, 5.288, 10.184], [6.574, 5.019, 8.111], [10.076, 2.051, 8.708], [5.82, 3.424, 5.787], [1.621, 2.92, 10.046], [6.869, 10.475, 11.07], [5.617, 3.176, 14.441], [2.198, 4.347, 13.561], [6.456, 7.503, 5.429], [3.858, 1.714, 10.303], [2.679, 2.764, 13.373], [7.07, 8.876, 7.643], [7.166, 5.119, 18.503], [5.066, 4.846, 10.6], [6.442, 4.798, 9.696], [10.283, 4.61, 11.64], [5.217, 4.775, 14.397], [9.817, 9.906, 10.568], [3.097, 2.569, 7.82], [2.08, 8.963, 5.624], [1.762, 10.338, 6.454], [2.645, 7.499, 6.105], [8.332, 1.097, 7.104], [2.472, 10.2, 7.898], [7.482, 9.965, 5.284], [10.321, 6.966, 8.153], [2.612, 8.986, 10.145], [4.007, 6.961, 5.416], [0.678, 5.944, 9.099], [2.142, 7.925, 12.518], [2.395, 1.121, 5.699], [9.491, 9.976, 8.981], [3.82, 4.317, 9.705], [0.201, 0.15, 6.784], [9.241, 6.435, 7.032], [7.943, 5.784, 7.724], [0.222, 2.164, 10.205], [3.154, 8.936, 8.632], [0.096, 8.563, 10.976], [3.135, 2.842, 9.418], [5.884, 4.93, 5.131], [5.556, 3.917, 22.852], [5.558, 7.418, 22.846], [8.084, 0.424, 23.047], [0.475, 7.378, 20.61], [8.081, 7.422, 23.044], [4.3, 0.417, 24.43], [5.593, 0.367, 20.762], [9.549, 3.92, 24.442], [2.83, 7.414, 23.037], [8.826, 10.113, 17.597], [2.401, 4.102, 19.433], [0.309, 0.43, 22.848], [9.025, 3.594, 20.397], [3.884, 0.895, 19.851], [4.301, 3.915, 24.435], [9.124, 1.615, 18.203], [2.899, 9.532, 19.57], [5.59, 2.169, 24.81], [9.222, 4.826, 16.796], [0.305, 3.918, 22.859], [9.55, 7.42, 24.43], [0.435, 3.823, 16.53], [0.498, 3.96, 20.474], [3.15, 2.163, 24.864], [1.515, 9.2, 21.206], [6.393, 0.02, 18.894], [0.341, 9.172, 24.793], [0.49, 8.215, 16.241], [1.718, 9.168, 23.325], [0.307, 7.416, 22.848], [2.834, 0.42, 23.039], [3.151, 9.165, 24.851], [3.948, 9.346, 17.849], [7.926, 9.083, 19.194], [1.953, 7.174, 17.141], [9.548, 8.732, 20.343], [8.4, 5.675, 24.863], [9.553, 0.421, 24.433], [5.56, 0.428, 22.85], [1.714, 2.168, 23.338], [4.353, 8.989, 20.799], [5.589, 9.168, 24.797], [1.157, 2.144, 21.143], [6.966, 5.67, 23.335], [0.244, 0.331, 20.756], [8.081, 3.921, 23.056], [9.798, 1.966, 16.277], [3.151, 5.67, 24.861], [5.559, 7.273, 20.756], [6.968, 9.172, 23.334], [7.45, 2.581, 18.274], [1.322, 5.658, 21.251], [9.107, 8.638, 16.061], [8.996, 0.699, 19.972], [4.298, 7.415, 24.425], [1.713, 5.665, 23.338], [8.402, 9.171, 24.862], [7.152, 3.894, 20.223], [0.34, 5.672, 24.809], [6.966, 2.171, 23.34], [6.894, 9.204, 21.136], [1.708, 7.878, 19.044], [0.31, 2.901, 18.487], [6.555, 2.132, 21.107], [6.913, 5.696, 21.186], [6.287, 7.762, 18.967], [9.977, 5.904, 19.46], [1.416, 0.386, 19.088], [8.402, 2.17, 24.869], [5.589, 5.669, 24.802], [0.342, 2.167, 24.812], [2.83, 3.916, 23.052], [6.201, 9.209, 16.417], [3.516, 0.389, 14.058], [4.916, 6.412, 11.061], [1.132, 4.341, 14.741], [5.119, 7.765, 13.561], [9.644, 1.16, 14.698], [4.839, 1.494, 17.08], [2.778, 2.156, 18.475], [8.49, 7.15, 14.788], [8.015, 6.363, 13.362], [1.38, 5.36, 17.226], [5.373, 10.367, 17.414], [7.289, 3.195, 12.793], [3.717, 6.239, 18.093], [5.253, 7.295, 16.963], [8.546, 7.527, 17.777], [8.733, 2.321, 13.86], [9.04, 5.052, 12.654], [4.396, 1.817, 12.259], [8.753, 5.804, 18.16], [5.448, 5.329, 15.913], [5.781, 7.653, 11.982], [4.726, 3.806, 18.686], [2.33, 1.531, 14.688], [0.804, 0.852, 14.192], [8.946, 10.098, 14.76], [6.59, 5.277, 13.547], [5.971, 3.398, 17.019], [3.335, 8.663, 14.012], [5.764, 9.322, 11.421], [4.246, 5.81, 20.521], [3.369, 7.632, 15.826], [2.199, 2.281, 16.281]]}, "structure_after_r2SCAN": {"cell_angstrom": [10.5, 10.5, 30.0], "elements": "Si Si O O O O O Si O O Si O O O Si O O O Si O O Si Si O O O O Si O O O O Si O Si O Si O Si O O O O O Si O Si Si Si O O Si Si O O O O O O Si O O O O O Si O Si Si O Si O O O O Hf O Hf Hf Hf O O O O O O Hf Hf Hf O O O Hf Hf Hf O O O O O Hf O O O O Hf Hf O O Hf O Hf O O O Hf Hf O O O Hf Hf O O Hf O Hf Hf O Hf O Hf O O O O O O O O O O O O O O O O O Ge O Lu O Ge O Ge Lu O Lu O O O Lu Ge O Ge O Ge O O O Lu Lu O O O O", "tags": "000111010100000011001001000110110001111011011111100000000101101100010110222122122112112112122112112122221111222212121212121111222122111111112222111111111111111111111111111111111", "positions_angstrom": [[7.484, 8.54, 6.095], [7.099, 0.85, 6.084], [1.597, 6.34, 5.753], [6.476, 1.114, 11.941], [5.293, 3.638, 11.716], [8.418, 9.915, 11.344], [4.735, 9.194, 8.762], [1.693, 7.963, 11.038], [6.748, 2.186, 5.217], [0.272, 0.636, 10.876], [2.865, 2.581, 6.22], [6.34, 3.605, 7.328], [8.898, 7.745, 6.142], [1.711, 3.65, 5.783], [1.023, 4.974, 6.394], [5.766, 0.5, 6.984], [3.586, 4.782, 13.62], [7.453, 7.044, 11.898], [5.43, 6.338, 5.859], [4.28, 2.982, 5.58], [9.771, 2.982, 11.222], [6.027, 9.98, 8.234], [9.657, 0.68, 7.914], [1.205, 4.678, 12.19], [5.428, 6.012, 7.474], [2.886, 7.628, 7.71], [1.308, 4.886, 7.996], [3.444, 4.498, 19.112], [1.704, 6.611, 10.115], [9.919, 5.189, 6.203], [6.72, 0.222, 9.489], [10.099, 5.246, 10.127], [6.574, 5.019, 8.111], [10.076, 2.051, 8.708], [5.82, 3.424, 5.787], [1.613, 2.861, 10.058], [6.876, 10.321, 11.051], [5.377, 2.761, 14.172], [2.08, 4.132, 13.458], [6.456, 7.503, 5.429], [3.85, 1.647, 10.309], [2.458, 2.525, 13.247], [7.07, 8.876, 7.643], [6.792, 4.697, 18.213], [5.041, 4.745, 10.558], [6.442, 4.759, 9.687], [10.22, 4.531, 11.558], [5.106, 4.375, 14.155], [9.838, 9.832, 10.559], [3.097, 2.569, 7.82], [2.08, 8.963, 5.624], [1.762, 10.338, 6.454], [2.645, 7.499, 6.105], [8.332, 1.097, 7.104], [2.472, 10.2, 7.898], [7.482, 9.965, 5.284], [10.321, 6.966, 8.153], [2.614, 8.948, 10.14], [4.007, 6.961, 5.416], [0.67, 5.931, 9.096], [2.253, 7.872, 12.521], [2.395, 1.121, 5.699], [9.512, 9.96, 8.972], [3.794, 4.25, 9.669], [0.201, 0.15, 6.784], [9.241, 6.435, 7.032], [7.943, 5.784, 7.724], [0.222, 2.099, 10.196], [3.154, 8.936, 8.632], [0.14, 8.516, 11.002], [3.128, 2.769, 9.426], [5.884, 4.93, 5.131], [5.069, 3.363, 22.62], [5.072, 6.863, 22.614], [7.597, -0.13, 22.815], [0.03, 6.809, 20.388], [7.594, 6.868, 22.812], [3.813, -0.137, 24.198], [5.127, -0.127, 20.532], [9.062, 3.366, 24.21], [2.343, 6.86, 22.805], [8.411, 9.725, 17.388], [2.156, 3.5, 19.246], [-0.178, -0.124, 22.616], [8.583, 2.927, 19.862], [3.369, 0.39, 19.726], [3.814, 3.361, 24.203], [8.734, 1.284, 18.062], [2.399, 9.032, 19.478], [5.103, 1.615, 24.578], [8.883, 4.393, 16.534], [-0.182, 3.363, 22.627], [9.063, 6.866, 24.199], [0.148, 3.484, 16.314], [0.048, 3.404, 20.198], [2.663, 1.609, 24.632], [1.014, 8.666, 21.017], [5.835, -0.508, 18.628], [-0.146, 8.618, 24.561], [0.362, 7.905, 16.197], [1.231, 8.614, 23.094], [-0.18, 6.862, 22.616], [2.347, -0.134, 22.807], [2.664, 8.611, 24.619], [3.239, 8.948, 17.654], [7.515, 8.676, 18.957], [1.746, 6.707, 17.02], [9.134, 8.246, 20.101], [7.913, 5.121, 24.631], [9.066, -0.133, 24.201], [5.073, -0.127, 22.618], [1.227, 1.613, 23.106], [3.927, 8.481, 20.589], [5.102, 8.614, 24.565], [0.631, 1.592, 20.888], [6.479, 5.116, 23.103], [-0.332, -0.265, 20.55], [7.594, 3.366, 22.824], [9.52, 1.544, 16.161], [2.664, 5.116, 24.629], [5.163, 6.802, 20.526], [6.481, 8.618, 23.102], [6.983, 2.061, 17.904], [0.857, 5.085, 21.009], [9.002, 8.316, 15.955], [8.441, 0.16, 19.728], [3.811, 6.861, 24.193], [1.226, 5.11, 23.106], [7.915, 8.617, 24.63], [6.627, 3.391, 19.907], [-0.147, 5.118, 24.577], [6.479, 1.617, 23.108], [6.456, 8.7, 20.906], [1.391, 7.279, 18.947], [0.039, 2.476, 18.251], [6.126, 1.61, 20.868], [6.45, 5.141, 20.929], [5.884, 7.309, 18.724], [9.482, 5.417, 19.268], [0.843, -0.169, 18.902], [7.915, 1.616, 24.637], [5.102, 5.115, 24.57], [-0.145, 1.613, 24.58], [2.343, 3.362, 22.821], [5.355, 8.812, 16.039], [3.382, 0.191, 13.993], [4.829, 6.306, 10.997], [1.045, 4.187, 14.665], [5.185, 7.501, 13.527], [9.424, 0.794, 14.557], [4.219, 1.066, 16.996], [2.177, 1.536, 18.297], [8.343, 6.843, 14.739], [7.882, 6.118, 13.293], [0.924, 4.99, 17.22], [4.714, 9.895, 17.226], [7.389, 3.013, 12.499], [3.47, 5.574, 17.861], [5.029, 6.695, 16.768], [8.178, 7.126, 17.525], [8.637, 2.062, 13.73], [8.989, 4.892, 12.59], [4.388, 1.654, 12.314], [8.364, 5.375, 17.878], [5.244, 4.815, 15.713], [5.743, 7.494, 11.909], [4.674, 3.408, 18.821], [2.083, 1.252, 14.502], [0.587, 0.522, 14.015], [8.755, 9.719, 14.582], [6.559, 4.922, 13.494], [5.456, 2.894, 16.835], [3.453, 8.436, 14.136], [5.776, 9.163, 11.377], [3.738, 5.444, 20.375], [3.167, 7.014, 15.661], [1.837, 1.975, 16.094]]}, "run_times": ["melt and quench of 2 cells with the learned potential PET-MAD, 64 runs (177 atoms): 4,263 to 6,006 s each on 4 vCPUs (AMD EPYC).", "r²SCAN relaxation, 127 runs (177 atoms): 154 to 1,325 s each on 16 vCPUs (AMD EPYC, Intel Xeon).", "HSE06 single point, 4 runs (177 atoms): 616 to 988 s each on 16 vCPUs (AMD EPYC, Intel Xeon).", "r²SCAN relaxation (177 atoms): 655 s on 16 vCPUs (Intel Xeon)."]}